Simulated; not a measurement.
{"formula": "Zr3V3C", "space_group": "Fd-3m", "property": "phonon spectrum", "method": {"name": "harmonic phonons by finite displacements in r²SCAN", "program": "The DFT code for the forces and phonopy 4.13 for the interpolation, with our own scripts for the force constants and sums", "known_error": "In our tests on crystals that r²SCAN makes magnetic metals, the highest optical frequency at Γ, without any longitudinal shift, was typically 4% from the measured one and at worst 19% (12 crystals), but it gave a stable ferromagnet (hcp Co) a large imaginary mode in two programs."}, "notes": ["Those differ slightly, which adds to the error of any difference between the runs, and can by itself fail a check.", "The force constants are from frozen waves at 4 distinct wavevectors, on a superlattice that is at least 17 Å across. The softest waves were calculated again with more k-points.", "Its magnetic state has less symmetry than its space group, as has any distortion that comes with it, which can split modes, and where it makes two kinds of one named point, the softer is listed.", "The electrons are smeared by 0.15 eV, which weakens any anomaly that comes from the Fermi surface.", "The sums over the modes are given whether or not the crystal survives to each temperature, and leave out anharmonicity, thermal expansion, the electrons' part and the spins' part.", "The k-points can move a metal's low modes far: in our tests a denser mesh raised one by half in one metal, and made a large imaginary one real in another.", "The spectrum is that of this magnetic state, and weak moments that the real metal lacks could hide an instability.", "An instability that the Fermi surface causes between the calculated wavevectors could be missed, as could a weak one to a uniform strain.", "The Debye temperature is that of a Debye spectrum with the same mean frequency, and can lie far from the usual one, which rests on the sound waves.", "The dispersion's lines are in the reciprocal axes of the conventional cell, and run from Γ up to the wave that doubles the primitive cell. A point with * is interpolated, which is least sure for the lowest branches, and can make a real mode imaginary. The moments make some equivalent directions unlike. Each line is only one of those, and its indices don't say which.", "The remaining notes are on the crystal's structure and ground state.", "r²SCAN can give a metal moments that are too large, or that the real one lacks, and can choose the wrong order."], "caution": "The crystal's structure or ground state is in some doubt; see the notes after the results.", "values": {"has_imaginary_modes": false, "highest_frequency_cm-1": 560, "optical_frequencies_at_gamma_cm-1": [79, 83, 96, 96, 98, 111, 113, 115, 115, 123, 129, 129, 130, 130, 132, 136, 136, 137, 138, 138, 144, 144, 144, 150, 150, 152, 152, 154, 154, 155, 158, 159, 159, 160, 160, 160, 164, 165, 168, 171, 172, 177, 177, 180, 180, 183, 186, 189, 189, 189, 190, 195, 195, 196, 200, 202, 204, 204, 205, 213, 213, 241, 241, 244, 244, 245, 247, 254, 272, 465, 465, 469, 469, 469, 474, 510, 534, 534, 535, 545, 560], "frequencies_at_zone_boundary_cm-1": {"X": [29, 29, 45, 45, 76, 76, 102, 102, 106, 106, 106, 106, 112, 112, 130, 130, 131, 131, 134, 134, 136, 136, 138, 138, 148, 148, 154, 154, 159, 159, 161, 161, 161, 161, 161, 161, 162, 162, 167, 167, 171, 171, 172, 172, 174, 174, 182, 182, 183, 183, 187, 187, 192, 192, 194, 194, 195, 195, 206, 206, 208, 208, 209, 209, 220, 220, 245, 245, 245, 245, 270, 270, 466, 466, 480, 480, 488, 488, 519, 519, 521, 521, 537, 537], "L": [63, 63, 64, 65, 81, 91, 98, 101, 102, 109, 113, 113, 119, 120, 124, 128, 131, 132, 134, 137, 139, 141, 143, 143, 144, 147, 150, 151, 152, 153, 154, 155, 159, 161, 162, 163, 167, 167, 169, 169, 170, 174, 175, 176, 176, 179, 180, 182, 185, 186, 186, 187, 188, 188, 190, 194, 195, 196, 200, 206, 207, 208, 212, 213, 222, 234, 242, 242, 245, 254, 268, 273, 465, 469, 472, 475, 490, 497, 499, 511, 521, 535, 541, 550]}, "dispersion_cm-1": {"(ζ, 0, 0)": {"ζ = 0": [0, 0, 0, 79, 83, 96, 96, 97, 111, 113, 115, 115, 123, 129, 129, 130, 130, 132, 136, 136, 137, 139, 139, 144, 144, 144, 150, 150, 152, 153, 154, 154, 155, 158, 159, 159, 160, 160, 160, 164, 165, 168, 171, 172, 177, 177, 180, 180, 183, 186, 189, 189, 189, 190, 195, 195, 196, 200, 202, 204, 204, 205, 213, 213, 241, 241, 244, 244, 245, 247, 254, 272, 465, 465, 469, 469, 469, 474, 510, 534, 534, 535, 545, 560], "ζ = 1/2*": [35, 35, 36, 79, 81, 81, 89, 99, 108, 111, 111, 112, 115, 118, 123, 123, 126, 131, 131, 133, 140, 142, 142, 145, 146, 146, 152, 152, 155, 156, 159, 160, 160, 162, 162, 162, 164, 164, 165, 166, 167, 169, 171, 172, 176, 176, 180, 180, 183, 187, 188, 188, 189, 189, 192, 195, 197, 197, 201, 204, 204, 209, 212, 212, 235, 237, 242, 242, 245, 245, 263, 272, 466, 466, 472, 475, 475, 485, 498, 529, 529, 535, 542, 549], "ζ = 1": [29, 29, 45, 45, 76, 76, 102, 102, 106, 106, 106, 106, 112, 112, 130, 130, 131, 131, 134, 134, 136, 136, 138, 138, 148, 148, 154, 154, 159, 159, 161, 161, 161, 161, 161, 161, 162, 162, 167, 167, 171, 171, 172, 172, 174, 174, 182, 182, 183, 183, 187, 187, 192, 192, 194, 194, 195, 195, 206, 206, 208, 208, 209, 209, 220, 220, 245, 245, 245, 245, 270, 270, 466, 466, 480, 480, 488, 488, 519, 519, 521, 521, 537, 537]}, "(ζ, ζ, 0)": {"ζ = 0": [0, 0, 0, 79, 83, 96, 96, 97, 111, 113, 115, 115, 123, 129, 129, 130, 130, 132, 136, 136, 137, 139, 139, 144, 144, 144, 150, 150, 152, 153, 154, 154, 155, 158, 159, 159, 160, 160, 160, 164, 165, 168, 171, 172, 177, 177, 180, 180, 183, 186, 189, 189, 189, 190, 195, 195, 196, 200, 202, 204, 204, 205, 213, 213, 241, 241, 244, 244, 245, 247, 254, 272, 465, 465, 469, 469, 469, 474, 510, 534, 534, 535, 545, 560], "ζ = 1/2*": [51, 51, 78, 79, 83, 90, 94, 95, 100, 107, 108, 113, 121, 125, 128, 129, 129, 133, 134, 136, 137, 138, 143, 145, 147, 148, 149, 150, 152, 154, 156, 158, 159, 161, 163, 165, 166, 166, 168, 168, 170, 171, 174, 174, 177, 178, 181, 183, 184, 185, 188, 188, 189, 191, 192, 192, 195, 198, 200, 206, 206, 210, 211, 212, 226, 228, 243, 244, 248, 252, 268, 274, 470, 471, 473, 476, 480, 491, 500, 517, 526, 537, 537, 550], "ζ = 1": [63, 63, 77, 77, 94, 94, 102, 102, 106, 106, 112, 112, 120, 120, 129, 129, 132, 132, 133, 133, 140, 140, 144, 144, 144, 144, 151, 151, 153, 153, 158, 158, 161, 161, 163, 163, 168, 168, 171, 171, 174, 174, 176, 176, 177, 177, 180, 180, 185, 185, 186, 186, 190, 190, 191, 191, 199, 199, 205, 205, 209, 209, 211, 211, 216, 216, 244, 244, 253, 253, 273, 273, 471, 471, 481, 481, 493, 493, 507, 507, 518, 518, 546, 546]}, "(ζ, ζ, ζ)": {"ζ = 0": [0, 0, 0, 79, 83, 96, 96, 97, 111, 113, 115, 115, 123, 129, 129, 130, 130, 132, 136, 136, 137, 139, 139, 144, 144, 144, 150, 150, 152, 153, 154, 154, 155, 158, 159, 159, 160, 160, 160, 164, 165, 168, 171, 172, 177, 177, 180, 180, 183, 186, 189, 189, 189, 190, 195, 195, 196, 200, 202, 204, 204, 205, 213, 213, 241, 241, 244, 244, 245, 247, 254, 272, 465, 465, 469, 469, 469, 474, 510, 534, 534, 535, 545, 560], "ζ = 1/4*": [32, 33, 60, 83, 88, 88, 94, 98, 106, 107, 114, 116, 117, 122, 123, 131, 132, 133, 133, 135, 138, 141, 143, 144, 147, 148, 148, 150, 151, 154, 155, 156, 157, 159, 159, 161, 161, 164, 167, 167, 169, 169, 172, 172, 179, 179, 180, 182, 183, 185, 187, 188, 189, 190, 193, 194, 194, 197, 202, 205, 206, 206, 212, 213, 232, 238, 241, 244, 244, 253, 261, 273, 465, 469, 470, 472, 477, 481, 501, 529, 531, 534, 542, 555], "ζ = 1/2": [63, 63, 64, 65, 81, 91, 98, 101, 102, 109, 113, 113, 119, 120, 124, 128, 131, 132, 134, 137, 139, 141, 143, 143, 144, 147, 150, 151, 152, 153, 154, 155, 159, 161, 162, 163, 167, 167, 169, 169, 170, 174, 175, 176, 176, 179, 180, 182, 185, 186, 186, 187, 188, 188, 190, 194, 195, 196, 200, 206, 207, 208, 212, 213, 222, 234, 242, 242, 245, 254, 268, 273, 465, 469, 472, 475, 490, 497, 499, 511, 521, 535, 541, 550]}}, "density_of_states": {"bin_width_cm-1": 40, "percent_of_modes": [1, 4, 11, 25, 30, 9, 7, 0, 0, 0, 0, 5, 5, 5]}, "mean_frequency_cm-1": 211, "mean_frequency_by_element_cm-1": {"Zr": 159, "V": 170, "C": 488}, "debye_temperature_of_the_mean_frequency_K": 405, "widest_gap_cm-1": 190, "branch_groups": [{"branches": 72, "range_cm-1": [0, 275], "kinetic_energy_percent": {"V": 50, "Zr": 49}}, {"branches": 12, "range_cm-1": [465, 560], "kinetic_energy_percent": {"C": 96}}], "zero_point_energy_meV_per_atom": 39.2, "vibrational_free_energy_meV_per_atom": {"50 K": 39, "100 K": 36, "200 K": 20, "298 K": -6, "600 K": -126, "1000 K": -345}, "vibrational_entropy_J_per_K_mol_atoms": {"50 K": 2.2, "100 K": 8.9, "200 K": 20.9, "298 K": 29.5, "600 K": 46.0, "1000 K": 58.5}, "isochoric_heat_capacity_J_per_K_mol_atoms": {"50 K": 5.5, "100 K": 13.9, "200 K": 20.3, "298 K": 22.5, "600 K": 24.3, "1000 K": 24.7}, "isochoric_specific_heat_at_298_K_J_per_g_K": 0.359, "mean_on_site_force_constant_N_per_m": {"Zr": 154, "V": 95, "C": 173}, "rms_displacement_along_one_axis_at_298_K_Å": {"Zr": 0.072, "V": 0.092, "C": 0.075}, "rms_displacement_along_one_axis_at_0_K_Å": {"Zr": 0.036, "V": 0.047, "C": 0.056}}, "structure": {"origin_choice": 2, "cell": {"a": 12.302}, "sites": [["Zr", "48f", 0.4359, 0.125, 0.125], ["V", "16c", 0, 0, 0], ["V", "32e", 0.2012, 0.2012, 0.2012], ["C", "16d", 0.5, 0.5, 0.5]], "relaxed_in": "r²SCAN", "starting_structure": "a calculated one from the Materials Project"}, "ground_state": {"method": "r²SCAN", "program": "dft", "energy_above_hull_meV_per_atom": 87, "magnetic_order": "antiferromagnetic"}, "notes_on_the_results": {"notes": ["The zone's boundary is listed only where a wave doubles the cell. The softest mode there has 78% of its kinetic energy on V and 21% on Zr. V moves furthest.", "The forces are those of its calculated antiferromagnetic order at 0 K.", "The remaining notes are on the crystal's structure and ground state.", "In its magnetic order, a distortion strains the crystal by up to 0.7% and shifts atoms by up to 0.01 Å, which is averaged out in the structure that is given."]}, "run_times": {"this_property": ["r²SCAN single point, 62 runs (spin-polarised): from 83 s (28 atoms, 128 k-points) to 12 min (56 atoms, 64 k-points) on 16 vCPUs (AMD EPYC), summing to 7.8 h.", "r²SCAN single point, 7 runs (56 atoms, 108 k-points, spin-polarised): 2.0 to 3.0 h each on 16 vCPUs (AMD EPYC), summing to 16 h.", "phonopy, phonon spectrum and thermal properties from given force constants (28 atoms): 4 s on 4 vCPUs (AMD EPYC).", "phonopy, phonon density of states from given force constants (28 atoms): 3 s on 4 vCPUs (AMD EPYC).", "phonopy, phonon dispersion from given force constants (28 atoms): 2 s on 4 vCPUs (AMD EPYC).", "Together these used 375 vCPU-hours."]}}